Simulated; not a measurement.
{"formula": "NaTa3O8", "space_group": "Ibam", "property": "band gap under pressure", "method": {"name": "r²SCAN, from cells of slightly less and more volume with the shape and atoms relaxed, at 0 K", "program": "dft", "known_error": "In our tests of r²SCAN on nine mostly stiff crystals without moments, the gap's dE/d ln V was on average 1.0 eV from the measured one and its dE/dP 7 meV per GPa, though a soft crystal's error per GPa can be many times that."}, "notes": ["The slopes leave out spin–orbit coupling, which can change them.", "The remaining notes are on the crystal's structure and ground state.", "A real form can lie above another if it is made at high pressure or temperature. DFT can also misrank two forms, as r²SCAN puts rutile above anatase, and hcp Co above bcc.", "In a wide-gap oxide of Ti, V, Nb, Ta, Mo or W, the gap in r²SCAN is typically 0 to 15% below the measured edge of absorption, by our tests."], "caution": "Some of these results are doubtful; see the notes after them.", "values": {"gap_slope_with_pressure_meV_per_GPa": null, "gap_slope_with_log_volume_eV": null, "least_direct_gap_slope_with_log_volume_eV": -2.14, "hydrostatic_bulk_modulus_GPa": 213}, "structure": {"cell": {"a": 7.244, "b": 10.411, "c": 7.024}, "sites": [["Na", "4a", 0, 0, 0.25], ["Ta", "4b", 0.5, 0, 0.25], ["Ta", "8j", 0.2395, 0.2628, 0], ["O", "8j", 0.0112, 0.8272, 0], ["O", "8j", 0.115, 0.4298, 0], ["O", "16k", 0.1947, 0.358, 0.2968]], "relaxed_in": "r²SCAN", "starting_structure": "a measured one from the Crystallography Open Database"}, "ground_state": {"method": "r²SCAN", "program": "dft", "energy_above_hull_meV_per_atom": 8, "band_gap_eV": 3.22, "band_gap_with_spin_orbit_eV": 3.21, "magnetic_order": "none"}, "notes_on_the_results": {"notes": ["With 2% less and more volume (steps of 0.02 in ln V), and the shape and atoms relaxed, the pressure changes by +4.43 and −4.10 GPa, which is a bulk modulus of 213 GPa. Each 1% of volume changes a by 0.40%, b by 0.18% and c by 0.41%.", "The r²SCAN gap changes by +30 meV when squeezed and by −15 meV when stretched. Those make no single slope. The squeezed side alone gives a dE/d ln V of −1.51 eV and the stretched side −0.77, and neither counts as a result.", "The least direct gap changes by +39 meV when squeezed and by −47 meV when stretched, so its dE/d ln V is −2.14 eV and its dE/dP is 10.1 meV per GPa.", "The remaining notes are on the crystal's structure and ground state.", "The crystal lies 8 meV per atom above another structure of this formula, one built by analogy with a form of LiTa₃O₈, in space group C2/c."]}, "run_times": {"this_property": ["r²SCAN relaxation in a fixed cell, 8 runs (24 atoms, 144 k-points): from 11 s (2 steps) to 27 s (6 steps) on 16 vCPUs (AMD EPYC), summing to 2.7 min.", "r²SCAN single point with band energies, 2 runs (24 atoms, 48 k-points, bands at 38 k-points): 8 to 9 s each on 16 vCPUs (AMD EPYC).", "r²SCAN single point with band energies (24 atoms, 48 k-points, bands at 19 k-points): 11 s on 4 vCPUs (AMD EPYC).", "Together these used 49 vCPU-minutes."]}}